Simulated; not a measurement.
{"formula": "Ca3Al2(SO4)(OH)2F8·2H2O", "space_group": "C2/c", "property": "orbital make-up of the electronic states", "method": {"name": "r²SCAN, with Löwdin's projections of the states", "program": "our DFT code", "known_error": "In our tests on 61 crystals, our DFT code and VASP agreed within 0.05 eV on a centre and 1 point on a share nine times in ten, but another choice of orbitals often changes a share by 10 to 60% of itself, and typically moves a centre by 0.1 eV, or by 0.3 for an early metal's d and 0.7 for a metal's p."}, "notes": ["Our DFT code projects the states on free atoms' orbitals, made orthogonal by Löwdin's method, and our own script averages over energy, so counts and shares are approximate.", "A shell's centre is the mean energy of the middle 80% of its filled states, over all its element's atoms, and its marks are the means around their 10% and 90% points. Its count includes its share of the bonds, so a formally empty shell has one too.", "What a shell has below the lowest energy that is counted, as in the 2s bands of N, O and F, is left out, so its count can be short.", "Energies are from the valence-band top, and states are counted down to −12 eV. A shell may have gaps between its marks, so its centre is a mean and needn't be a level. Weight in a distant band can pull a mark far out, and the centre too.", "The shares of the highest filled and the lowest empty state are means over any states that are degenerate with them. Those within 0.3 eV can differ, since a flatter band nearby can outweigh that state.", "The empty d shell of Ca is projected on for the shares, and not for the counts.", "The d shell of Ca is wide enough to take in part of the neighbours' states, so its weight in the filled states can be too high.", "The remaining notes are on the crystal's structure and ground state.", "The gap in r²SCAN is typically 20 to 30% too narrow, by our tests."], "caution": "Some of these results are doubtful; see the notes after them.", "values": {"filled_shells": {"Al 3p": {"electrons_per_atom": 0.5, "centre_eV": -4.11, "lower_mark_eV": -5.9, "upper_mark_eV": -2.2}, "H 1s": {"electrons_per_atom": 0.3, "centre_eV": -6.31, "lower_mark_eV": -7.6, "upper_mark_eV": -3.6}, "S 3p": {"electrons_per_atom": 1.2, "centre_eV": -5.61, "lower_mark_eV": -6.6, "upper_mark_eV": -3.6}, "O 2p": {"electrons_per_atom": 5.0, "centre_eV": -2.72, "lower_mark_eV": -6.6, "upper_mark_eV": -0.3}, "F 2p": {"electrons_per_atom": 5.7, "centre_eV": -3.06, "lower_mark_eV": -4.7, "upper_mark_eV": -1.7}}, "shares_within_0.3_eV_of_the_valence_band_top_percent": {"O 2p": 97, "F 2p": 1, "Ca 3d": 1, "the rest": 1}, "shares_within_0.3_eV_of_the_conduction_band_bottom_percent": {"H 1s": 16, "Ca 3d": 4, "O 2p": 3, "Al 3p": 1, "F 2p": 1, "the rest": 76}, "shares_of_the_highest_filled_state_percent": {"O 2p": 98, "F 2p": 1, "the rest": 1}, "shares_of_the_lowest_empty_state_percent": {"H 1s": 15, "Ca 3d": 3, "O 2p": 2, "the rest": 79}}, "structure": {"cell": {"a": 13.948, "b": 8.591, "c": 9.937, "beta": 93.98}, "sites": [["Ca", "4e", 0, 0.0288, 0.25], ["Ca", "8f", 0.2468, 0.218, 0.1928], ["Al", "8f", 0.2016, 0.1007, 0.5128], ["H", "8f", 0.0525, 0.3658, 0.1271], ["H", "8f", 0.0631, 0.2374, 0.0195], ["H", "8f", 0.13, 0.362, 0.5713], ["S", "4e", 0, 0.6574, 0.25], ["O", "8f", 0.0345, 0.4402, 0.6418], ["O", "8f", 0.0725, 0.2572, 0.1157], ["O", "8f", 0.0782, 0.2389, 0.8089], ["O", "8f", 0.1918, 0.3107, 0.5637], ["F", "8f", 0.0905, 0.0466, 0.576], ["F", "8f", 0.1402, 0.1198, 0.3468], ["F", "8f", 0.2343, 0.0989, 0.9758], ["F", "8f", 0.2359, 0.4413, 0.3206]], "relaxed_in": "r²SCAN", "starting_structure": "a measured one from the Crystallography Open Database"}, "ground_state": {"method": "r²SCAN", "program": "our DFT code", "energy_above_hull_meV_per_atom": 0, "magnetic_order": "none"}, "notes_on_the_results": {"notes": ["The rest of the states lies in shells that aren't named, such as most elements' outer s, or in no orbital, as between the atoms. At the conduction-band bottom it is so large that the named shells are a poor description. Most metals' empty p shells aren't projected on, so their neighbours' counts and shares take in part of that weight."]}, "run_times": {"this_property": ["Our DFT code, r²SCAN single point with density of states, 2 runs (56 atoms, 48 k-points, 384-point k-mesh for the density of states): 1.7 to 2.5 min each on 16 vCPUs (AMD EPYC).", "Of these, the runs added for the analysis of the shells (methods run: r²SCAN) used 28 vCPU-minutes.", "Of these, the runs added for the analysis of the band edges (methods run: r²SCAN) used 40 vCPU-minutes.", "A calculation may also rest on runs that weren't added for it."]}}